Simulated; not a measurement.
{"series": "Knocking Si, kicked with any ligands of its own, off Si(110), with one H on each top Si atom, along the normal, after a modification (2 in the cell, or 1.6 per nm²)", "what_changes": "the modifier, and with it the site", "about": "These values are gathered from the members' own records, and the series may have further members that aren't given here. A pair of members is compared in the methods that have both. The methods disagree on it if two put it in opposite orders, each by more than any stated margin, and it's otherwise too close to tell if one is within that margin. Signs are counted likewise. A percentage is null where the mean size is within the margin. Agreement between methods doesn't show that they're right.", "quantities": [{"quantity": "the least kick that takes it off, in eV", "methods_and_checks": ["Molecular dynamics in r²SCAN in VASP, on few k-points, with each threshold found to within 3%. Where surfaces are compared, each has one site, chosen for its few bonds to the host, and beside a foreign atom if any is. It needn't be the easiest site. A group's atoms all get the same velocity, and the threshold for a recoil of just one of them could be quite different. A sample was searched again in other functionals. Three thresholds in r²SCAN were checked against electron-beam damage. A threshold's largest part is the energy to free an atom, which was checked by 24 elements' cohesive energies, without zero-point or spin–orbit terms. In r²SCAN those are a mean of 0.36 eV (6%) off, and the differences between elements 0.51 eV (25%), of which 94% have the right sign. The three thresholds meet the marks that were set beforehand, but those differences miss theirs, of 20%, so a comparison between elemental solids is rough."], "members": [{"member": "added H: SiH₂ from atom 61, with 2 bonds to Si", "r²SCAN": 6.66}, {"member": "added HCl: SiHCl₂ from atom 83, with 1 bond to Si", "r²SCAN": 4.02}, {"member": "added HF: SiHF₂ from atom 74, with 1 bond to Si", "r²SCAN": 4.85}]}, {"quantity": "the frozen removal energy, in eV", "methods_and_checks": ["In VASP, on few k-points. The energy to take the kicked atoms far away with every atom frozen, theirs and the slab's, as single points on the r²SCAN structure. The slab and the free atoms are each neutral, and each the lowest that a few starting spins led to. The other methods start from r²SCAN's electronic states, and only rVV10 has long-range dispersion. Nothing relaxes, so it's more than a desorption energy. It can't be measured."], "members": [{"member": "added H: SiH₂ from atom 61, with 2 bonds to Si", "r²SCAN": 5.29, "r²SCAN+rVV10": 5.45, "PBEsol": 5.28, "RPBE": 4.66, "HSE06": 5.26}, {"member": "added HCl: SiHCl₂ from atom 83, with 1 bond to Si", "r²SCAN": 2.79, "r²SCAN+rVV10": 3.06, "PBEsol": 2.92, "RPBE": 2.25, "HSE06": 2.75}, {"member": "added HF: SiHF₂ from atom 74, with 1 bond to Si", "r²SCAN": 2.98, "r²SCAN+rVV10": 3.15, "PBEsol": 3.1, "RPBE": 2.59, "HSE06": 2.96}], "agreement": {"margin": 0.1, "all methods": {"on_each_member's_sign": {"agree": 3, "disagree": 0}, "on_each_pair's_order": {"agree": 2, "disagree": 0, "too_close_to_tell": 1}}, "r²SCAN+rVV10 against r²SCAN": {"on_each_member's_sign": {"agree": 3, "disagree": 0}, "on_each_pair's_order": {"agree": 2, "disagree": 0, "too_close_to_tell": 1}, "mean_difference": 0.2, "mean_absolute_difference_as_percent_of_the_mean_size": 5.4, "mean_absolute_difference_in_changes_between_members_as_percent_of_their_mean_size": 4.4}, "PBEsol against r²SCAN": {"on_each_member's_sign": {"agree": 3, "disagree": 0}, "on_each_pair's_order": {"agree": 3, "disagree": 0}, "mean_difference": 0.08, "mean_absolute_difference_as_percent_of_the_mean_size": 2.4, "mean_absolute_difference_in_changes_between_members_as_percent_of_their_mean_size": 5.6}, "RPBE against r²SCAN": {"on_each_member's_sign": {"agree": 3, "disagree": 0}, "on_each_pair's_order": {"agree": 3, "disagree": 0}, "mean_difference": -0.52, "mean_absolute_difference_as_percent_of_the_mean_size": 14.1, "mean_absolute_difference_in_changes_between_members_as_percent_of_their_mean_size": 9.6}, "HSE06 against r²SCAN": {"on_each_member's_sign": {"agree": 3, "disagree": 0}, "on_each_pair's_order": {"agree": 3, "disagree": 0}, "mean_difference": -0.03, "mean_absolute_difference_as_percent_of_the_mean_size": 0.8, "mean_absolute_difference_in_changes_between_members_as_percent_of_their_mean_size": 0.8}}}]}